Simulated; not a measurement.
{"property": "capture of carriers at a defect's level", "host": "diamond", "formula": "C", "space_group": "Fd-3m", "defect": "Tc on a site of C", "symbol": "Tc_C", "level": "(+1/0)", "series": ["Capture at the levels of Tc_C in diamond", "Capture at the (+1/0) level of Tc_C in diamond, alone and with a neighbouring defect", "Capture at the (+1/0) level of defects on a site of C in diamond", "Capture at the (+1/0) level of Tc on a group-IV site, in several hosts"], "method": "Every value is calculated by DFT, and not measured, in our plane-wave PAW DFT code. Each is under its method's name: the screened hybrid HSE06; DD-r²SCAN, which is r²SCAN with a share of 1/ε∞ = 0.173 of unscreened exact exchange; the middle-range hybrid HISS; or plain r²SCAN, whose gap is too narrow. The cell has 216 sites, on r²SCAN's lattice, with a shifted 2×2×2 k-mesh and smooth cutoffs centred on 390 eV (HSE06 and HISS) and 480 eV (DD-r²SCAN and r²SCAN). Each charge's start came from a search of many sites, shapes and spins in r²SCAN and HSE06. HSE06 relaxed those starts. To find two states that a downhill path joins, one charge's structure is then given the other charge and relaxed. Each method relaxed both states at those spins, and followed each along the line through the minima, with closed shells kept unpolarised. Lower electronic states were searched for at both minima's structures, and not at the other points. The points take a looser SCF tolerance than the default, which moved a test's energy by under 0.2 meV. Where the carrier leaves its orbital on the defect, the difference of the two curves is extended as a straight line. Levels have Kumagai and Oba's correction (Phys. Rev. B 89, 195205), and count from that method's own band edges. Cross-sections follow Alkauskas, Yan and Van de Walle (Phys. Rev. B 90, 075202), on each method's anharmonic curves. All take HSE06's electron–phonon coupling with the bands within 26 meV of the edge, uncorrected for the cell's charge, and a point charge's Sommerfeld factor at HSE06's harmonic mean mass. That analysis is by our own code. There is no spin–orbit coupling, dispersion term, vibrational entropy or narrowing of the gap by vibrations.", "lab_check": {"result": "This kind missed most of the marks that were set before it was compared with measurements. Only its levels passed. The figures are HSE06's, mostly for Si, Ge and GaN, and no gate oxide or silicon nitride was checked.", "levels": "Passed in HSE06 and DD-r²SCAN, and missed in the other two. 55 of 57 were found, and missed by 0.13 eV on average (10% of the gap), and by up to 0.67. DD-r²SCAN's missed by 0.13, HISS's by 0.18 and r²SCAN's by 0.28. Differences within a host missed by 0.14 eV, which is 90% of their mean size, though those over 0.2 eV had the right sign in 93% of pairs. The only three in oxides (Ga₂O₃ and ZnO) were all about 0.4 eV too shallow (34 to 71% of their depth). HSE06's gaps of GaN and AlN are 8% too narrow, and the other hybrids' 5 to 16% too wide. Oxides' gaps may be further off.", "relaxation_energies": "Missed. 20 were too large by 0.17 eV on average (53% of the measured mean), as an offset and not a factor, and the other hybrids' were larger still. In GaN about 0.07 eV of that comes from how the measured ones are defined. Changes within a host were good to 28%, and those over 0.1 eV had the right sign in 96% of pairs. Ten phonon energies were 37% too low, largely as they leave out the ions beyond the cell.", "light": "Missed. All 16 energies were too low, by 0.45 eV on average (17%; DD-r²SCAN's missed by 12% and HISS's by 11%) and by up to 1.3 in ZnO, though changes over 0.2 eV within a host all had the right sign. Ten widths in GaN were within 11% on average, but their order was unreliable.", "cross_sections": "Missed badly. 30 of 44 got a value. The 16 that release under three times their relaxation energy were off by a median factor of 10, and by up to 10⁵. The other 14 were off by a median factor of about 6,000, and by up to 10¹⁰ or more, nearly all too low, as were all 7 at attractive centres.", "barriers": "Missed. The cross-sections' own had a value for only 11, which missed by 0.02 eV on average, or as much as their size. Of the 16 classical barriers on the curves, 8 were under 0.1 eV, and the rest were 0.12 to 2.3 eV. So a high barrier or a small cross-section here doesn't show that the real capture is slow."}, "known_error": "A random sample, of 69 levels of 25 defects, was repeated in HSE06 in a cell about twice as large, at one k-point. In gaps over 2 eV the levels moved by 0.3% of the gap on average, the relaxation energies by 1.5% of their mean and the barriers by 5% of theirs. In narrower gaps those were 1.3%, 7% and 27%, the last mostly in a few cases. Cross-sections typically moved under twofold, but at worst by over 10⁵ (in Ge). By the later, fuller set of those repeats, about one in nine distances between the minima, and one in seven Huang–Rhys factors, moved by 10% or more. Searching 26 crossings in all coordinates changed their barriers by about 20% of their mean, and lowered 5 by over 0.1 eV. In a small cell, VASP's HSE06 repeated 172 sums of the two relaxation energies to 0.3% of their mean in the wider gaps, and to 0.5% in the narrower. In one more it ended in another electronic state, and was 55% higher. A barrier that rests on an extended curve is rough. Searching 47 defects again, with three times the random moves, found a state that was over 0.1 eV lower at 5 of their 154 stable charges (3%), all in oxides.", "definitions": "Q is the mass-weighted distance along the straight line from the higher charge's minimum (x = 0) to the lower's (x = 1). A charge's relaxation energy is its energy at the other's structure above its own minimum. Its phonon energy is from the cell's curvature along Q about that minimum, and its Huang–Rhys factor counts the phonons in its relaxation. A barrier on the curves is the least classical energy at which the two states meet, with the carrier at its band's edge. Tunnelling or a crossing off the line can make a real activation energy far lower, and a repulsive centre's field adds to it. Marcus's is (released − λ)²/4λ, for the mean relaxation energy λ, where the two are within twofold. A capture is inverted if it releases more than the final charge's relaxation energy. Light's energies are vertical ones, between the level and that band's edge. They're given where they lie in the gap and both charges keep the carrier on the defect, and don't show that it glows. A width is at half height, for a Gaussian. It takes one vibration along the line for all those in the cell, and so is narrower than they would give wherever soft and stiff ones both take part. A cross-section is for direct capture by many phonons alone, into one final structure, and is the coefficient over √(3kT/m), with the density-of-states mass. It leaves out capture through excited or hydrogen-like states, other vibrations, Auger capture and light, so a real one can be far larger. The carrier is taken to be in its band, though many oxides trap holes by themselves. A host's atom between the sites, with an empty site beside it, has sometimes just swung aside by about 1 Å, with its bonds whole. A small v is a vacancy.", "band_gap_eV": {"HSE06": 5.29, "DD-r²SCAN": 5.59, "HISS": 6.02, "r²SCAN": 4.36}, "level_above_valence_band_eV": {"HSE06": 1.21, "DD-r²SCAN": 1.42, "HISS": 1.55, "r²SCAN": 0.84}, "distance_between_the_minima_u½Å": {"HSE06": 0.19, "DD-r²SCAN": 0.19, "HISS": 0.18, "r²SCAN": 0.19}, "longest_move_of_an_atom_Å": {"HSE06": 0.01, "DD-r²SCAN": 0.01, "HISS": 0.01, "r²SCAN": 0.01}, "states": [{"charge": 1, "net_spin_μB": 2, "structure_in_HSE06": "One Tc lies on a 4-fold site of C, with 12 C at 1.84 to 2.58 Å. Only an atom's twelve nearest neighbours are counted, and others may be as near as the last.", "relaxation_energy_eV": {"HSE06": 0.04, "DD-r²SCAN": 0.04, "HISS": 0.04, "r²SCAN": 0.04}, "phonon_energy_meV": {"HSE06": 95, "DD-r²SCAN": 97, "HISS": 98, "r²SCAN": 96}, "Huang_Rhys_factor": {"HSE06": 0.4, "DD-r²SCAN": 0.41, "HISS": 0.37, "r²SCAN": 0.42}}, {"charge": 0, "net_spin_μB": 1, "structure_in_HSE06": "One Tc lies on a 4-fold site of C, with 12 C at 1.83 to 2.59 Å. Only an atom's twelve nearest neighbours are counted, and others may be as near as the last.", "relaxation_energy_eV": {"HSE06": 0.04, "DD-r²SCAN": 0.04, "HISS": 0.04, "r²SCAN": 0.04}, "phonon_energy_meV": {"HSE06": 96, "DD-r²SCAN": 98, "HISS": 98, "r²SCAN": 97}, "Huang_Rhys_factor": {"HSE06": 0.4, "DD-r²SCAN": 0.41, "HISS": 0.38, "r²SCAN": 0.42}}], "electron_capture": {"reaction": "Tc_C(+1) + e⁻ → Tc_C(0)", "centre": "attractive", "energy_released_eV": {"HSE06": 4.09, "DD-r²SCAN": 4.16, "HISS": 4.46, "r²SCAN": 3.52}, "barrier_rests_on_an_extended_curve_in": "HSE06, DD-r²SCAN, HISS and r²SCAN", "barrier_on_the_curves_eV": {"HSE06": "over 2.5", "DD-r²SCAN": "over 2.5", "HISS": "over 2.5", "r²SCAN": "over 2.5"}, "Marcus's_barrier_eV": {"HSE06": "over 2.5", "DD-r²SCAN": "over 2.5", "HISS": "over 2.5", "r²SCAN": "over 2.5"}, "emitted_light_eV": {"HSE06": 4.05, "DD-r²SCAN": 4.12, "HISS": 4.43, "r²SCAN": 3.48}, "its_width_at_0_K_eV": {"HSE06": 0.14, "DD-r²SCAN": 0.15, "HISS": 0.14, "r²SCAN": 0.15}, "absorbed_light_that_frees_the_carrier_eV": {"HSE06": 4.13, "DD-r²SCAN": 4.2, "HISS": 4.5, "r²SCAN": 3.56}, "doubts_on_the_cross_section": "In HSE06 the capture releases over three times its relaxation energy, where one vibration gives far too little, and other routes usually take over. An attractive centre often captures much faster through its hydrogen-like states.", "direct_multiphonon_cross_section_at_300_K_cm²": {"HSE06": "under 1e-24", "DD-r²SCAN": "under 1e-24", "HISS": "under 1e-24", "r²SCAN": "under 1e-24"}, "in_HSE06": {"coupling_eV_per_u½Å": 0.0009, "coupling_taken_at": "Tc_C(0)", "Sommerfeld_factor_at_300_K": 17.0}}, "hole_capture": {"reaction": "Tc_C(0) + h⁺ → Tc_C(+1)", "centre": "neutral", "energy_released_eV": {"HSE06": 1.21, "DD-r²SCAN": 1.42, "HISS": 1.55, "r²SCAN": 0.84}, "barrier_on_the_curves_eV": {"HSE06": "over 2.5", "DD-r²SCAN": "over 2.5", "HISS": "over 2.5", "r²SCAN": "over 2.5"}, "Marcus's_barrier_eV": {"HSE06": "over 2.5", "DD-r²SCAN": "over 2.5", "HISS": "over 2.5", "r²SCAN": "over 2.5"}, "emitted_light_eV": {"HSE06": 1.17, "DD-r²SCAN": 1.38, "HISS": 1.52, "r²SCAN": 0.8}, "its_width_at_0_K_eV": {"HSE06": 0.14, "DD-r²SCAN": 0.15, "HISS": 0.14, "r²SCAN": 0.15}, "absorbed_light_that_frees_the_carrier_eV": {"HSE06": 1.25, "DD-r²SCAN": 1.46, "HISS": 1.59, "r²SCAN": 0.88}, "doubts_on_the_cross_section": "In HSE06 the capture releases over three times its relaxation energy, where one vibration gives far too little, and other routes usually take over. The coupling along the line is very weak, as it is where symmetry forbids it, so other vibrations, or a band just past the edge, may carry the capture. The coupling is that of one of several orbitals of nearly the same energy, so the carrier's own may differ.", "direct_multiphonon_cross_section_at_300_K_cm²": {"HSE06": "under 1e-24", "DD-r²SCAN": "under 1e-24", "HISS": "under 1e-24", "r²SCAN": "under 1e-24"}, "in_HSE06": {"coupling_eV_per_u½Å": 0.0003, "coupling_taken_at": "Tc_C(+1)", "Sommerfeld_factor_at_300_K": 1.0}}, "agreement_between_methods": {"the_level_lies": {"in the gap's lower half": "HSE06, DD-r²SCAN, HISS and r²SCAN"}, "the_lower_barrier_on_the_curves_is": {"neither, within 0.05 eV or both too high": "HSE06, DD-r²SCAN, HISS and r²SCAN"}, "the_electron's_capture_is": {"inverted": "HSE06, DD-r²SCAN, HISS and r²SCAN"}, "the_hole's_capture_is": {"inverted": "HSE06, DD-r²SCAN, HISS and r²SCAN"}, "range_of_λ_among_the_hybrids_as_percent_of_its_mean": 8}, "atoms_in_HSE06": {"orbital_that_takes_the_carrier": "By Löwdin's projections at x = 0.5 and one k-point, which can make like atoms differ, it has 81% on Tc1 (mostly d), and 1% on the half of the atoms that is furthest from the defect.", "bonds_and_near_distances_that_change_most_Å_from_+1_to_0": ["C8–Tc1 2.584 → 2.573", "C7–Tc1 2.584 → 2.573", "C5–Tc1 2.584 → 2.573", "C6–Tc1 2.584 → 2.573", "C3–Tc1 1.838 → 1.831", "C4–Tc1 1.838 → 1.831"], "columns": "atom | place at x = 0, in Å from the defect's middle | move to x = 1, in Å | moments at x = 0 and 1, in μB", "nearest_atoms": ["Tc1 | 0.00 0.00 0.00 | 0.00 0.00 0.00 | 1.50 0.75", "C1 | 1.06 1.06 1.06 | 0.00 -0.01 -0.01 | 0.03 0.02", "C2 | 1.06 -1.06 -1.06 | 0.00 0.01 0.01 | 0.03 0.02", "C3 | -1.06 -1.06 1.06 | 0.00 0.01 -0.01 | 0.03 0.02", "C4 | -1.06 1.06 -1.06 | 0.00 -0.01 0.01 | 0.03 0.02", "C5 | -0.01 -1.83 1.83 | 0.00 0.01 -0.01 | 0.02 0.02", "C6 | 0.01 1.83 1.83 | 0.00 -0.01 -0.01 | 0.02 0.02", "C7 | -0.01 1.83 -1.83 | 0.00 -0.01 0.01 | 0.02 0.02", "C8 | 0.01 -1.83 -1.83 | 0.00 0.01 0.01 | 0.02 0.02"]}, "curves_in_HSE06": {"columns": "x | Q in u½Å | the cell's energy in eV above its own minimum, of Tc_C(+1) | of Tc_C(0). Brackets mark a point that the curve leaves out, as one charge's electrons are changing their state there or before it, and a dash one that wasn't obtained.", "points": ["-8.39 | -1.58 | 2.596 | –", "-6.13 | -1.15 | 1.397 | –", "-3.99 | -0.75 | 0.597 | (0.802)", "-1.92 | -0.36 | 0.139 | 0.327", "0.00 | 0.00 | 0.000 | 0.039", "0.50 | 0.09 | 0.009 | 0.010", "1.00 | 0.19 | 0.038 | 0.000", "2.90 | 0.55 | 0.323 | 0.141", "4.91 | 0.92 | 0.931 | 0.603", "6.94 | 1.31 | 1.875 | 1.403", "9.07 | 1.71 | 3.222 | 2.603"]}, "host_crystal": {"primitive_cell_Å": ["0.0000 1.7799 -1.7799", "-1.7799 -1.7799 0.0000", "0.0000 1.7799 1.7799"], "supercell_matrix": [[-3, 0, 3], [-3, 0, -3], [-3, -6, -3]], "nearest_image_Å": 10.7, "means_over_directions_in_r²SCAN": {"optical_permittivity": 5.78, "static_permittivity": 5.78}, "masses_of_one_band_and_valley_in_HSE06": {"electron": {"density_of_states": 0.48, "harmonic_mean": 0.37}, "hole": {"density_of_states": 0.61, "harmonic_mean": 0.33}}}, "run_times": ["HSE06 relaxation and search for lower electronic states in our DFT code, 3 runs (216 atoms): 23 to 70 s each on one H100.", "HSE06 in our DFT code: both charges' relaxations, the points of both curves, and the searches for lower electronic states (216 atoms): 205 s on one H100.", "HSE06 relaxation of the perfect supercell, and band edges in the primitive cell, in our DFT code (216 atoms): 9 s on one H200.", "HSE06 electron–phonon couplings with the band edges in our DFT code (216 atoms): 157 s on one H100.", "DD-r²SCAN in our DFT code: both charges' relaxations, the points of both curves, and the searches for lower electronic states (216 atoms): 301 s on one H100.", "DD-r²SCAN relaxation of the perfect supercell, and band edges in the primitive cell, in our DFT code (216 atoms): 12 s on one H200.", "HISS in our DFT code: both charges' relaxations, the points of both curves, and the searches for lower electronic states (216 atoms): 230 s on one H100.", "HISS relaxation of the perfect supercell, and band edges in the primitive cell, in our DFT code (216 atoms): 27 s on one H200.", "r²SCAN in our DFT code: both charges' relaxations, the points of both curves, and the searches for lower electronic states (216 atoms): 1,572 s on 32 vCPUs (AMD EPYC 9755).", "r²SCAN relaxation of the perfect supercell, and band edges in the primitive cell, in our DFT code (216 atoms): 27 s on 32 vCPUs (Intel Xeon)."]}